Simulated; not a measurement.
{"property": "adsorption energy", "adsorbate": "HfI4", "adsorbate_name": "hafnium tetraiodide", "adsorbate_formula": "HfI4", "surface": "bare TiN(100)", "series": ["Adsorption of compounds of Hf on bare TiN(100), changing the ligands", "Adsorption of the compounds MI4 on bare TiN(100), changing the central atom M", "Adsorption of HfI4 on the bare (100) faces of cubic nitrides and carbides, changing the compound", "Adsorption of HfI4 on the metals, nitrides and oxides that meet in selective deposition, changing the surface"], "definition": "The energy of the slab with one adsorbate, less those of the relaxed clean slab and the free adsorbate, so that a negative one means binding. It has no zero-point, thermal or spin–orbit term.", "method": "Plane-wave PAW DFT, with a dipole correction and Gaussian smearing of 0.2 eV, extrapolated to none. r²SCAN+rVV10 relaxed the slabs at a cutoff of 570 eV with a shifted 2×2 mesh, and their energies are single points with a Γ-centred 3×3 mesh. rev-vdW-DF2 and vdW-DF2 each relaxed the lowest structure and its references again, with no search of its own (so a looser form may be lower in it) and with the slab scaled to its own lattice, at 510 eV (570 for vdW-DF2). The free adsorbate is in a box, at Γ with 0.01 eV of smearing. The DFT code's cutoffs are the middle of a smooth edge, and its single points have its search for lower electronic states. The slab's runs have no spin.", "slab": "The slab was cut from the bulk crystal, with 4 atomic layers. The lowest 2 are held at the bulk's places. Its cell has 52 Ti and 52 N, and one adsorbate on one side, which is 0.86 per nm².", "search": "The learned potential PET-MAD with D3 and another learned potential proposed poses from 208 starts and 48 further moves. DFT took a few steps in 8 trials, and went on to relax 3. The search was for the whole molecule, and didn't look for its reactions, whose products may lie much lower. Starts were put in contact, so a barrier may lie between the gas and a structure here.", "known_errors": "Against 5 measured energies of small molecules on RuO₂, IrO₂ and TiN, r²SCAN+rVV10 failed our check. It missed them by 0.47 eV on average (41% of their mean), mostly binding too strongly. The other methods' errors in the energies were 31% in rev-vdW-DF2, 17% in vdW-DF2 and 36% in RPBE. None of those adsorbates had Hf or I. Against the RPA on its own structures, on Cu, Ru, Mo and TiN, r²SCAN+rVV10 bound molecules more strongly by 0.42 eV on average (44%, in 38 cases), and atoms and radicals by 0.45 eV (12%, in 17). rev-vdW-DF2 did so by 21% and 13%. In 70 random cases, two searches that were at least as thorough as this one differed by over 0.05 eV in five (by up to 1.2 eV, or about 50%), and in a sixth only one of them found a minimum with the molecule whole. So a lower structure is missed in a few per cent or more. In 25 cases, 1.3 to 2 times the area moved the energy by 0.02 eV on average (1%), and 0.19 at most. On ten metallic faces two more held layers moved CO's and O's energies by 0.06 eV on average (2%), and by 0.13 at most. ", "adsorption_energy_eV": {"r²SCAN+rVV10": -3.92, "rev-vdW-DF2": -3.46, "vdW-DF2": -2.56}, "agreement": "The 3 functionals agree on the sign. They span 1.36 eV, or 35% of r²SCAN+rVV10's value.", "log10_of_the_desorption_rate_per_s": {"about": "Only an estimate, which takes the binding energy for the barrier. Its prefactor of 1e16 per second is assumed, and could be off by two or three powers of ten. Each 0.1 eV of error in the energy is about another, and r²SCAN+rVV10 mostly binds too strongly, so the true rate is probably higher, and may lie outside the range. A reaction may come first.", "150 °C": {"r²SCAN+rVV10": -31, "range_over_the_functionals": [-31, -14]}, "300 °C": {"r²SCAN+rVV10": -18, "range_over_the_functionals": [-18, -7]}}, "in_r²SCAN+rVV10": {"geometry": {"about": "A bond here is a distance within 0.4 Å of the sum of two covalent radii, or 0.3 Å with H.", "binding": "Its Hf is bonded to 1 N of the surface; 4 of its I are each bonded to 1 Ti of the surface.", "bonds_to_the_surface": {"adsorbate Hf (which had bonds to 4 I) to surface N (which had bonds to 5 Ti)": {"ang": [2.05], "bond_index_ICOBI": [0.99]}, "adsorbate I (which had bonds to 1 Hf) to surface Ti (which had 5 N among its neighbours)": {"ang": [2.98, 2.98, 2.98, 2.98], "bond_index_ICOBI": [0.31, 0.31, 0.31, 0.31]}}, "height_of_its_lowest_Hf_over_the_outermost_N_and_Ti_ang": 2.32, "its_most_changed_bonds_free_and_adsorbed_ang": {"Hf–I": [[2.661, 2.831], [2.661, 2.831], [2.661, 2.831], [2.661, 2.831]]}, "largest_move_in_the_slab_but_for_H_ang": {"Ti": 0.23}, "shortest_distance_to_its_periodic_images_ang": 5.45}, "parts_of_the_energy_eV": {"straining_the_slab": 0.9, "straining_the_adsorbate": 2.56, "between_its_periodic_images_without_the_slab": -0.02, "joining_the_two_in_those_shapes": -7.36}, "rVV10's_term_within_the_whole_eV": -1.0, "bader_charges_e": {"net_on_the_adsorbate's_atoms": -0.48, "at_its_closest_bonds_before_and_after": {"adsorbate Hf (which had bonds to 4 I)": [2.0, 1.92], "surface N (which had bonds to 5 Ti)": [-1.78, -1.93], "adsorbate I (which had bonds to 1 Hf)": [-0.5, -0.6], "surface Ti (which had 5 N among its neighbours)": [1.84, 1.79]}}, "dipole_of_the_free_adsorbate_debye": 0.01, "work_function_clean_and_covered_eV": [2.78, 3.89], "d_band_centre_of_the_clean_site_from_the_fermi_level_eV": {"Ti": 0.83}, "vibrations": {"about": "Harmonic and unscaled. The slab is fixed but for atoms bonded to the adsorbate (unless 6.5 or more times as heavy as their partner), so some modes are partly the slab's. The zero-point change is with all of it fixed. The adsorbed list has only modes with over 12% of their kinetic energy on the adsorbate, so it may lack the Hf–N and I–Ti stretching against the surface, in which mostly the slab's lighter atom moves. Modes against the surface are rough, and those under 100 cm⁻¹ aren't listed.", "free_per_cm": [218, 217, 217, 166], "adsorbed_per_cm": [165, 165, 150, 116, 111], "change_of_zero_point_energy_on_adsorption_eV": 0.02}, "structure": {"about": "In Å, from the slab's nearest atom, with z along the outward normal.", "cell_ang": [[10.77, 0.0, 0.0], [0.0, 10.77, 0.0], [0.0, 0.0, 27.0]], "adsorbate": ["Hf 0.00 0.00 2.05", "I -2.71 -0.52 2.69", "I -0.51 2.71 2.69", "I 2.71 0.52 2.69", "I 0.52 -2.71 2.69"], "nearest_atoms_of_the_slab": ["N 0.00 0.00 0.00", "Ti 0.43 -2.17 -0.24", "Ti 2.17 0.43 -0.24", "Ti -2.17 -0.43 -0.24", "Ti -0.43 2.17 -0.24", "N 0.84 -4.18 -0.26", "N 4.18 0.84 -0.26", "N -4.18 -0.84 -0.26", "N -0.84 4.18 -0.26", "N -1.68 -2.51 -0.24", "N 1.68 2.51 -0.24", "N -2.51 1.68 -0.24", "N 2.51 -1.68 -0.24"]}}, "as_the_other_functionals_relaxed_it": {"rev-vdW-DF2": {"lattice_longer_by_percent": 0.1, "bond_from_its_Hf_to_N_ang": 2.06}, "vdW-DF2": {"lattice_longer_by_percent": 2.5, "bond_from_its_Hf_to_N_ang": 2.07}}, "orbital_levels_from_the_vacuum_eV": {"about": "An empty level within 1.2 eV of the vacuum is left out.", "r²SCAN+rVV10": {"free_adsorbate": {"highest_filled": -7.1, "lowest_empty": -3.16}}}, "runs_below": "They are those on the slab with its adsorbate, and any that ran out of memory. The references' had like inputs, and are left out with their warnings. The first steps were stopped after six on purpose, which the DFT code can call a failure.", "run_times": ["relaxations with a learned potential, and not DFT (109 atoms): 20 s on one shared H100.", "search for poses with the learned potential PET-MAD-S 1.6.0 and D3 (109 atoms): 774 s on 16 vCPUs (AMD EPYC).", "r²SCAN+rVV10 first steps from several poses in the DFT code, 2 runs (109 atoms): 870 to 1,026 s each on 8 vCPUs (AMD EPYC).", "r²SCAN+rVV10 relaxation, 2 runs (109 atoms): 196 to 268 s each on 8 vCPUs (AMD EPYC).", "r²SCAN+rVV10 forces at displaced structures, for vibrations, in the DFT code (109 atoms): 4,283 s on 8 vCPUs (AMD EPYC).", "r²SCAN+rVV10 single point (109 atoms): 575 s on 16 vCPUs (AMD EPYC).", "run in the DFT code that needed more memory: 362 s on 8 vCPUs (AMD EPYC).", "rev-vdW-DF2 relaxation (109 atoms): 167 s on 8 vCPUs (AMD EPYC).", "rev-vdW-DF2 single point (109 atoms): 95 s on 16 vCPUs (AMD EPYC).", "vdW-DF2 relaxation (109 atoms): 318 s on 8 vCPUs (AMD EPYC).", "vdW-DF2 single point (109 atoms): 122 s on 16 vCPUs (AMD EPYC)."]}